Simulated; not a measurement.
{"formula": "CsCd2ScBr8", "space_group": "C2/m", "property": "effective masses", "method": {"name": "r²SCAN+rVV10 without spin–orbit coupling or phonons, as the bare bands' conductivity masses, averaged over each edge's carriers at 300 K", "program": "The DFT code and BoltzTraP2 26.3.1", "known_error": "In our tests against HSE06 with spin–orbit coupling, r²SCAN's mean masses were 8% off for the electrons of 12 semiconductors and 13% off for the holes of nine, which were mostly too light."}, "notes": ["A carrier's mass is the harmonic mean over directions.", "The distance to the next band is the least at one k-point, among the states within 0.1 eV of the edge.", "Coordinates of k are in the reciprocal axes of the conventional cell.", "The remaining notes are on the crystal's structure and ground state.", "The gap of a halide in r²SCAN+rVV10 is typically 25 to 35% too narrow, by our tests."], "structure": {"cell": {"a": 11.17, "b": 7.504, "c": 9.832, "beta": 101.33}, "sites": [["Cs", "2a", 0, 0, 0], ["Cd", "4i", 0.3823, 0, 0.7072], ["Sc", "2c", 0, 0, 0.5], ["Br", "4i", 0.2294, 0, 0.4685], ["Br", "4i", 0.3235, 0, 0.9416], ["Br", "8j", 0.0496, 0.2452, 0.6968]], "relaxed_in": "r²SCAN+rVV10", "starting_structure": "a calculated one from the Alexandria database"}, "values": {"electron_mass_mₑ": 1.4, "electron_masses_by_direction_mₑ": {"along b": 0.79, "along a": 1.2, "normal to the ab plane": 19}, "electron_density_of_states_mass_mₑ": 1.8, "effective_density_of_conduction_states_at_300_K_per_cm3": 6.2e+19, "conduction_bottom_at": "zone-boundary point k = (1, 0, −0.5)", "distance_to_the_next_conduction_band_eV": 0.4, "hole_mass_mₑ": 2.2, "hole_masses_by_direction_mₑ": {"at 13° from [101]": 0.96, "at 21° from [10−1]": 4.5, "along b": 10}, "hole_density_of_states_mass_mₑ": 2.9, "effective_density_of_valence_states_at_300_K_per_cm3": 1.3e+20, "valence_top_at": "Γ", "distance_to_the_next_valence_band_eV": 0.19}, "ground_state": {"method": "r²SCAN+rVV10", "program": "dft", "energy_above_hull_meV_per_atom": 87, "magnetic_order": "none"}, "run_times": {"this_property": ["r²SCAN+rVV10 single point with band energies, 5 runs (12 atoms, 24 k-points): from 9 s (bands at 44 k-points) to 35 s (bands at 320 k-points) on 16 vCPUs (Intel Xeon), summing to 1.8 min.", "BoltzTraP2, band interpolation and Boltzmann transport (12 atoms, 6 bands, 533 irreducible k-points): 5 s on 4 vCPUs (AMD EPYC).", "Together these used 28 vCPU-minutes."]}}